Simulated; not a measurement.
{"formula": "AgOsOCl4", "space_group": "P-1", "property": "relaxed structure and formation energy", "method": {"name": "r²SCAN+rVV10", "program": "dft", "known_error": "On layered crystals in our tests, it missed measured formation enthalpies by 0.08 eV per atom and volumes by 1.9% on average. Its competing phases and elements may have used any of our builds. Put on one zero, their energies agreed within 0.13 meV per atom in nine of ten, but about one magnetic run in fifty ended in another state."}, "notes": ["A learned potential took the relaxation's first steps, and DFT finished it. No distortion of lower symmetry was looked for, except any that an order of spins or orbitals brings, so the crystal may be unstable against one.", "The values with spin–orbit coupling rest on a further run, with no atom moved and the spins started along c. All the others leave it out.", "The hull is built from a list of measured and predicted phases of these elements, in the same method. Most of those were relaxed by a learned potential and then loosely by DFT, which in a few left the potential's cell as it was.", "In our tests the cohesive energies of 22 transition metals missed by 0.4 eV per atom on average, and a compound carries its elements' errors in proportion.", "The states at the Fermi level are averaged over about 0.1 eV.", "A label such as Os1 counts that element's sites, in the structure's order.", "The formation energy is relative to fcc Ag, hcp Os, O₂ molecules and Cl₂ molecules.", "Without a U, r²SCAN+rVV10 can turn an insulating oxide or halide with moments into a metal.", "r²SCAN+rVV10 can give a metal moments that are too large, or that the real one lacks, and can choose the wrong order."], "caution": "Some of these results are doubtful; see the notes after them.", "structure": {"cell": {"a": 6.696, "b": 7.177, "c": 7.275, "alpha": 70.16, "beta": 82.73, "gamma": 68.55}, "sites": [["Ag", "2i", 0.4358, 0.1853, 0.1957], ["Os", "1a", 0, 0, 0], ["Os", "1b", 0, 0, 0.5], ["O", "2i", 0.0015, 0.9959, 0.2504], ["Cl", "2i", 0.0757, 0.3125, 0.3771], ["Cl", "2i", 0.2467, 0.1814, 0.9061], ["Cl", "2i", 0.2921, 0.6796, 0.0664], ["Cl", "2i", 0.3723, 0.8064, 0.5192]], "relaxed_in": "r²SCAN+rVV10", "before_relaxation": {"source": "a guess, made by putting other elements into another crystal's structure, and relaxing or resizing it with learned potentials", "space_group": "Cm", "cell": {"a": 12.677, "b": 3.656, "c": 6.818, "beta": 108.25}, "sites": [["Ag", "2a", 0, 0, 0], ["Os", "2a", 0.4956, 0, 0.5005], ["O", "2a", 0.9957, 0, 0.5002], ["Cl", "2a", 0.3567, 0, 0.1788], ["Cl", "2a", 0.3689, 0, 0.6891], ["Cl", "2a", 0.6241, 0, 0.3154], ["Cl", "2a", 0.6354, 0, 0.8224]]}}, "values": {"formation_energy_eV_per_atom": -0.8, "energy_above_hull_meV_per_atom": 0, "cohesive_energy_eV_per_atom": 3.64, "band_gap_eV": 0.0, "states_at_fermi_level_per_eV_per_atom": 0.5, "unenhanced_sommerfeld_coefficient_mJ_per_K2_per_mol_of_atoms": 1.17, "density_g_per_cm3": 4.95, "volume_Å3_per_atom": 21.87, "magnetic_order": "ferromagnetic", "kind_of_order_is_decided_in_this_method": false, "net_moment_μB_per_formula_unit": 0.59, "formation_energy_with_spin_orbit_eV_per_atom": -0.805, "band_gap_with_spin_orbit_eV": 0.0, "states_at_fermi_level_with_spin_orbit_per_eV_per_atom": 0.52, "dimensions_of_bonding": 2, "is_polar": false, "nearest_neighbours_Å": {"Os–O": 1.81, "Os–Cl": 2.33, "Ag–Cl": 2.6}, "neighbours": {"Ag": "7 Cl at 2.60 to 3.14 Å [distorted AgCl₇ pentagonal bipyramid]", "Os1 and Os2": "2 O at 1.81 to 1.82 Å (180° apart) and 4 Cl at 2.33 to 2.36 Å [OsO₂Cl₄ octahedron]", "O": "2 Os at 1.81 and 1.82 Å (178° apart)", "Cl1": "1 Os at 2.33 Å and 1 Ag at 2.61 Å (Os–Cl–Ag 100°)", "Cl2, Cl3 and Cl4": "1 Os at 2.35 to 2.36 Å and 2 Ag (1 at 2.60 to 2.66 and 1 at 2.97 to 3.14 Å)"}, "shortest_distances_of_other_pairs_Å": {"Os–Os": 3.64, "Ag–Os": 3.78}, "lowest_mixture_of_other_formulas": [{"formula": "AgOsCl6", "space_group": "P4_2/m", "share_of_atoms": 0.686, "formation_energy_eV_per_atom": -0.704, "structure_is_by_analogy": true}, {"formula": "Os2O5", "space_group": "C2/c", "share_of_atoms": 0.2, "formation_energy_eV_per_atom": -1.124, "structure_is_from": "OQMD"}, {"formula": "AgCl", "space_group": "Fm-3m", "share_of_atoms": 0.114, "formation_energy_eV_per_atom": -0.673, "structure_is_from": "the Materials Project"}], "energy_above_that_mixture_meV_per_atom": -16}, "notes_on_the_results": {"notes": ["The crystal's relaxation began in space group Cm with 7 atoms in the primitive cell, and didn't keep that symmetry.", "Through its 7 Cl, Ag shares edges with 3 Ag and 2 Os, and corners with 3 Os. Through its 2 O and 4 Cl, Os1 shares edges with 2 Ag, and corners with 4 Ag and 2 Os (Os–O–Os 178°). Through its 2 O and 4 Cl, Os2 shares edges with 2 Ag, and corners with 2 Ag and 2 Os (Os–O–Os 178°).", "The strongest bonds, judged by their lengths, form layers, and the shortest contact between those is Ag–Cl at 3.14 Å.", "Another structure of this formula, one built by analogy with a form of KOsOCl₄, in space group C2/m, lies 23 meV per atom above the crystal.", "The magnetic order is undecided, since the runs disagree on how the lowest states rank."]}, "run_times": {"relaxation_and_ground_state": ["The learned potential PET-MAD, first guess at the structure, which DFT may not use (7 atoms): 13 s on 4 vCPUs (AMD EPYC).", "r²SCAN+rVV10 single point, 2 runs (7 atoms): 17 s (200 k-points, light settings) and 28 s (80 k-points, spin-polarised) on 4 vCPUs (Intel Xeon).", "r²SCAN+rVV10 single point, 22 runs (spin-polarised, light settings): from 9 s (7 atoms, 200 k-points) to 1.8 min (28 atoms, 72 k-points) on 16 vCPUs (Intel Xeon), summing to 8.0 min.", "r²SCAN+rVV10 relaxation, 15 runs: from 33 s (7 atoms, 288 k-points, spin-polarised, 7 steps) to 5.5 min (14 atoms, 150 k-points, spin-polarised, 24 steps) on 16 vCPUs, summing to 32 min.", "r²SCAN+rVV10 single point with band energies (14 atoms, 384 k-points, bands at 427 k-points, spin-polarised): 2.1 min on 16 vCPUs (Intel Xeon).", "r²SCAN+rVV10 single point with density of states (14 atoms, 64 k-points, 512-point k-mesh for the density of states, spin-polarised): 58 s on 16 vCPUs (Intel Xeon).", "r²SCAN+rVV10+SOC single point with density of states (14 atoms, 64 k-points, 512-point k-mesh for the density of states): 3.4 min on 16 vCPUs (Intel Xeon).", "Together these used 12 vCPU-hours."]}}